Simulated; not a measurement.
{"formula": "Sr2MgAg3Ga4", "space_group": "P-4m2", "property": "optical response and colour of a metal", "method": {"name": "r²SCAN", "program": "dft", "known_error": "In our tests on 21 metals, its reflectance near 633 nm missed the measured one by 4 percentage points in the median, but by 19 to 28 in copper, TiN and AuAl₂, and in an earlier test by 38 in VN."}, "notes": ["The spectrum is that of independent particles, without local fields or spin–orbit coupling. The free electrons' damping isn't calculated, but taken as 0.1 eV. The transitions between bands are smeared by 0.1 eV, and their lifetimes, which would smooth peaks and dips, are left out.", "A reflectance is a flat surface's at normal incidence, and the colour is that of its mirror reflection in daylight. They and ε are means over polarisations. The film is free-standing and has that mean ε, and the sunlight is AM1.5G. The sphere is far smaller than the wavelength, and a value for a range is a mean over photon energy. The dip is the lowest clear local minimum from 390 to 750 nm, and its place is only rough.", "r²SCAN puts the filled d bands of Ag too high, so any transitions from them begin too low, in a true metal by some tenths of an eV.", "The lowest plasmon is taken as the first energy at which ε₁ rises through zero with an ε₂ under 2, or under 5 if that zero is sharp. The strongest peak of energy loss can lie far higher. Over 8 eV ε₁ often grazes zero, so the plasmon can be many eV wide, and another zero could have counted. Its energy hasn't been tested against measurement."], "values": {"unscreened_plasma_energy_of_free_electrons_eV": 5.49, "least_unscreened_plasma_energy_over_polarisations_eV": 4.44, "polarisation_of_plasmon_and_onset": "across c", "lowest_plasmon_eV": 11.66, "interband_onset_eV": null, "reflectance_percent": {"450 nm": 43, "550 nm": 74, "633 nm": 76, "650 nm": 76}, "permittivity_at_633_nm": {"ε1": -14, "ε2": 10}, "dip_in_reflectance": {"wavelength_nm": 440, "reflectance_percent": 41}, "interband_ε2": {"0.5 eV": 75, "0.75 eV": 41, "1 eV": 28, "1.25 eV": 21, "1.5 eV": 18, "2 eV": 9.1, "3 eV": 7.4, "5 eV": 4.3}, "plasmonic_quality_−ε1/ε2_at_633_nm": 1.4, "colour_CIELAB": {"L*": 88, "a*": -6, "b*": 22, "C*": 23}, "sunlight_absorbed_by_an_opaque_piece_percent": 27, "daylight_through_a_10_nm_film_percent": 43, "width_of_hyperbolic_range_eV": 0.0, "absorption_of_a_small_sphere_in_water_um2_per_um3": {"400 to 700 nm": 32, "700 to 1350 nm": 3.8}, "mean_interband_ε2_from_800_to_2500_nm": 33}, "structure": {"cell": {"a": 4.415, "c": 11.416}, "sites": [["Sr", "2g", 0, 0.5, 0.2562], ["Mg", "1a", 0, 0, 0], ["Ag", "1b", 0.5, 0.5, 0], ["Ag", "2g", 0, 0.5, 0.6302], ["Ga", "1c", 0.5, 0.5, 0.5], ["Ga", "1d", 0, 0, 0.5], ["Ga", "2g", 0, 0.5, 0.8594]], "relaxed_in": "r²SCAN", "starting_structure": "a calculated one from the Alexandria database"}, "ground_state": {"method": "r²SCAN", "program": "dft", "energy_above_hull_meV_per_atom": 99, "magnetic_order": "none"}, "notes_on_the_results": {"notes": ["The free electrons' plasma energy is 5.49 eV (5.9 across c and 4.4 along c). The plasmon is given for light polarised across c, where the crystal conducts best. With the transitions between bands, the lowest plasmon lies at 11.66 eV, where that polarisation's ε₁ rises through zero and ε₂, with the free electrons' part, is 0.79.", "Up to 8 eV, the mean ε₂ of the transitions between bands has a local peak of 7.3 at 4.0 eV. For light polarised across c, the ε₂ of the transitions between bands is already over 1 at 0.3 eV, the lowest energy that is looked at, so no onset is given. A clear window, in which it stays under 1 just above the plasmon, is looked for only where the plasmon lies under 5 eV.", "Between 0.5 and 5 eV, a small sphere of it in water absorbs with its most prominent peak at 2.60 eV, where its cross-section for each volume is 68 μm² per μm³ and ε is −3.3 + 2.4i for the polarisation that absorbs most. By 5 eV that cross-section has risen further, to 105. The sphere's plasmon needs ε₁ near −3.5 and a small ε₂.", "From 3.27 eV to 3.94 eV, ε₁ is negative for one polarisation and positive for another, and that is the widest of several such stretches. But to count as hyperbolic it has to be larger in size than ε₂ in both, and no such range is 0.05 eV wide. Within that stretch it comes nearest at 3.68 eV, where ε is −2.9 + 6.3i across c and 1.8 + 7.7i along c."]}, "run_times": {"this_property": ["r²SCAN single point with independent-particle optics (10 atoms, 256 k-points, 128-point k-mesh for the optics, 146 bands, k·p interpolation between the k-points): 2.0 min on 4 vCPUs (AMD EPYC)."]}}